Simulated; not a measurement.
{"formula": "Ca2BN2F", "space_group": "Pnma", "property": "Seebeck coefficient against doping and temperature", "of": {"carriers": "holes"}, "method": {"name": "Boltzmann equation at a constant relaxation time, on r²SCAN's bands with spin–orbit coupling", "program": "The DFT code and BoltzTraP2 26.3.1", "known_error": "In our only tests with gaps over 1 eV in r²SCAN, on three oxides and TiCoSb, whose gaps reach 2.2 eV, it fell short of all 14 measured coefficients, typically by a third. Our checks add no k-points between the lines that a note describes, so a value can occasionally be off by several times what they show, above all where many bands cross near an edge, as in a supercell."}, "notes": ["Each mass is that of one parabolic band with as many holes and the same conductivity or Seebeck coefficient.", "The values without an axis are for grains of all orientations side by side.", "While one sign of carrier conducts, the coefficient depends on how the relaxation time changes with energy, and not on its length. The second set of values has scattering in proportion to the density of states, which in doped crystals missed measurements by more, nearly always falling short, and sometimes had the wrong sign.", "The highest power factor is sought among the dopings of 10¹⁷ to 10²¹ per cm³ that give the coefficient the carriers' own sign, and leave the Fermi level within 0.5 eV of the gap.", "Doping only moves the Fermi level in the static crystal's bands, which is crude at 10²¹ per cm³. Phonon drag and polarons are left out, and whether the crystal can be so doped or so heated isn't calculated.", "The remaining notes are on the crystal's structure and ground state.", "The gap in r²SCAN is typically 20 to 30% too narrow, by our tests."], "structure": {"cell": {"a": 9.151, "b": 3.649, "c": 9.948}, "sites": [["Ca", "4c", 0.0255, 0.25, 0.1568], ["Ca", "4c", 0.1755, 0.25, 0.5261], ["B", "4c", 0.2355, 0.25, 0.8246], ["N", "4c", 0.1533, 0.25, 0.9368], ["N", "4c", 0.3215, 0.25, 0.7178], ["F", "4c", 0.4593, 0.25, 0.105]], "relaxed_in": "r²SCAN", "starting_structure": "a calculated one from the Materials Project"}, "values": {"net_doping_per_cm3": [1e+18, 1e+19, 1e+20, 1e+21], "seebeck_coefficient_microvolt_per_K": {"300 K": [530, 333, 152, 36], "600 K": [621, 423, 231, 70], "900 K": [674, 476, 281, 108]}, "seebeck_coefficient_with_scattering_by_density_of_states_microvolt_per_K": {"300 K": [481, 285, 110, 2], "600 K": [566, 368, 178, 16], "900 K": [615, 417, 222, 41]}, "seebeck_coefficient_by_axis_microvolt_per_K": {"a": {"300 K": [530, 334, 153, 33], "600 K": [622, 424, 232, 69], "900 K": [674, 476, 280, 104]}, "b": {"300 K": [531, 334, 154, 39], "600 K": [623, 425, 233, 75], "900 K": [678, 480, 285, 113]}, "c": {"300 K": [527, 331, 149, null], "600 K": [614, 416, 223, 62], "900 K": [666, 468, 273, 103]}}, "conductivity_over_relaxation_time_1e18_per_ohm_m_s": {"300 K": [0.021, 0.21, 2.0, 16], "600 K": [0.019, 0.19, 1.9, 14], "900 K": [0.016, 0.16, 1.6, 12]}, "conductivity_over_relaxation_time_by_axis_1e18_per_ohm_m_s": {"a": {"300 K": [0.018, 0.18, 1.8, 14], "600 K": [0.017, 0.17, 1.6, 12], "900 K": [0.014, 0.14, 1.4, 10]}, "b": {"300 K": [0.03, 0.3, 2.9, 24], "600 K": [0.028, 0.28, 2.7, 21], "900 K": [0.024, 0.23, 2.3, 18]}, "c": {"300 K": [0.015, 0.15, 1.4, 10], "600 K": [0.013, 0.13, 1.3, 8.7], "900 K": [0.011, 0.11, 1.0, 7.2]}}, "fermi_level_below_the_valence_band_top_eV": {"300 K": [-0.09, -0.03, 0.05, 0.24], "600 K": [-0.25, -0.13, 0.0, 0.22], "900 K": [-0.43, -0.25, -0.06, 0.18]}, "conductivity_mass_in_electron_masses": {"300 K": [1.3, 1.3, 1.4, 1.7], "600 K": [1.5, 1.5, 1.5, 2.0], "900 K": [1.8, 1.8, 1.8, 2.4]}, "seebeck_mass_in_electron_masses": {"300 K": [1.3, 1.3, 1.3, 1.2], "600 K": [1.3, 1.3, 1.3, 1.2], "900 K": [1.4, 1.4, 1.4, 1.3]}, "highest_power_factor_over_relaxation_time_1e10_W_per_m_K2_s": {"300 K": 4.8, "600 K": 12, "900 K": 16}, "doping_at_that_power_factor_per_cm3": {"300 K": 1e+20, "600 K": 3e+20, "900 K": 4e+20}, "seebeck_coefficient_at_that_power_factor_microvolt_per_K": {"300 K": 137, "600 K": 155, "900 K": 171}, "gap_of_these_bands_eV": 3.44}, "ground_state": {"method": "r²SCAN", "program": "dft", "energy_above_hull_meV_per_atom": 0, "magnetic_order": "none"}, "notes_on_the_results": {"notes": ["The bands have a gap of 3.44 eV, against a gap of 3.44 eV without spin–orbit coupling.", "Within 0.3 eV of their top, the valence bands have maxima at Γ (one valley).", "The sums count the calculated bands' states within 1.2 eV of the band edges, with BoltzTraP2's limit on the Fermi function's argument (fd._FD_XMAX) set to 60. For the second set, our script finds the mean squared velocity at each energy in bins of 0.005 meV, on up to eight randomly shifted k-meshes.", "BoltzTraP2 interpolated the bands from 475 k-points that symmetry leaves distinct, and misses further points near the edges by about 1 meV. The crystal's lattice planes lie up to 9.9 Å apart, so each k-point near a band edge was put on a line of 12 across the zone, at right angles to those planes. As a check, the sums were repeated with lines of half as many, and with a Fourier series that is smoother from one line to the next, each time with other random shifts. That changes the given tables of Seebeck coefficients and conductivities by 5% or less, with a coefficient's size taken as at least 86 μV/K and at most 500. Any that it changes by over 5%, or doesn't give, is null, as is an axis's coefficient wherever its conductivity is. So is any mass or power factor that rests on one, or itself changes by over 10%, or whose best doping isn't settled."]}, "run_times": {"this_property": ["r²SCAN+SOC single point with band energies, 5 runs (24 atoms, 32 k-points): from 25 s (bands at 32 k-points) to 2.8 min (bands at 151 k-points) on 16 vCPUs, summing to 6.5 min.", "BoltzTraP2, band interpolation and Boltzmann transport, 3 runs (24 atoms, 14 bands): from 16 s (343 irreducible k-points) to 18 s (475 irreducible k-points) on 4 vCPUs (AMD EPYC), summing to 51 s.", "BoltzTraP2, band interpolation and search for valleys (24 atoms, 14 bands, 180 irreducible k-points): 2 s on 4 vCPUs (AMD EPYC).", "Together these used 1.8 vCPU-hours."]}}